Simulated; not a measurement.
{"material": "amorphous In₄₆Sn₂₉Ga₂₅ oxide", "family": "amorphous oxide semiconductors", "design": {"base": "In", "second": "Sn", "second_percent": 29, "third": "Ga", "third_percent": 25, "fourth": null, "fourth_percent": 0}, "nominal_atomic_percent": {"Ga": 9.45, "In": 17.39, "O": 62.19, "Sn": 10.96}, "method": "One cell of this glass, which learned potentials quenched from the melt and DFT then relaxed. One cell's values scatter about the glass's. Springs kept the hot anions from pairing. So fast a quench leaves more disorder than a real glass has, and the composition may really crystallise or unmix. VASP then calculated the cells in r²SCAN+rVV10 at one k-point, without spin. A cell counts as relaxed if no force is over 0.15 eV/Å. A learned potential proposes how the ions follow a strain or a field, and directions in which it slides are pinned. That can leave one cell's modulus a fifth too high. The moduli are Voigt's averages, an upper bound. Neighbours are counted within 1.32 times the cation's usual distance to its three nearest anions, and their means are over the cations. The mean bond length averages each kind of bond's median. The formation energy is from the elements' crystals and molecules, whose runs had their own cutoff and k-meshes, with no correction. The electrons' responses are plain r²SCAN's. ε∞ is from our DFT code, by perturbation theory on a 3×3×3 mesh, with the cells as VASP had relaxed them. The ions' part of κ is VASP's, with Born charges from a finite field at one k-point. The spectrum is VASP's, of independent electrons on a 3×3×3 mesh, with the empty bands raised by HSE06's shift. Tauc's line is fitted where α is 30,000 to 200,000 per cm, and no gap is given where it ends well below the cells' lowest transitions. The index is at 633 nm, from our DFT code's ε∞, with that spectrum's dispersion.", "check_against_measurements": {"summary": "Against measurements on dense films and bulk glasses of oxides and oxynitrides, this method's mean error, and its root-mean-square error in a change, were: density 1% low and 5% (45 cases); Young's modulus 18% low and 21% (29 cases); index 1% high and 3% (34 cases); dielectric constant κ 3% low and 37% (76 cases); Tauc gap 13% low and 23% (31 cases, and 1 with no value). Over amorphous materials of all sorts, they were 1% high and 2% for 50 bond lengths, and 1% high and 13% for 53 coordination numbers. No formation energy or thermal conductivity was compared. Those cases had ε∞ from VASP's finite field at one k-point, so the index and κ with our DFT code's ε∞ haven't been compared with measurements.", "properties": {"density": {"bar": "met", "least_change_taken_as_resolved": "12%"}, "Young's modulus": {"bar": "missed, with an error in a change of 21% (23% among films), against a bar of 11% and 64% for predicting no change", "least_change_taken_as_resolved": "26%"}, "refractive index": {"bar": "missed, with an error in a change of 4.1% among films, against a bar of 3.5% and 19% for predicting no change", "least_change_taken_as_resolved": "7%"}, "dielectric constant κ": {"bar": "missed, with an error in a change of 37% (45% among films), against a bar of 15% and 90% for predicting no change", "least_change_taken_as_resolved": "57%"}, "mean bond length": {"bar": "missed, with an error in a change of 2.7% among films, against a bar of 2% and 22% for predicting no change", "least_change_taken_as_resolved": "4%"}, "mean coordination number": {"bar": "missed, with an error in a change of 13% (15% among films), against a bar of 10% and 69% for predicting no change", "least_change_taken_as_resolved": "17%"}}}, "atoms_in_the_cell": {"Ga": 9, "In": 17, "O": 61, "Sn": 11}, "density_g_per_cm3": 6.65, "youngs_modulus_gpa": 113.237, "mean_coordination": 5.649, "mean_bond_length_angstrom": 2.076, "formation_energy_ev_per_atom": -1.846, "static_dielectric_constant": 15.887, "refractive_index": 2.138, "bulk_modulus_gpa": 114.817, "shear_modulus_gpa": 42.391, "electronic_dielectric_constant": 4.332, "hse06_gap_between_levels_at_gamma_ev": 2.185, "failures": [], "structure_from_the_learned_potential": {"cubic_cell_side_angstrom": 10.701, "positions_angstrom": {"Ga": [[3.614, 6.049, 1.12], [7.592, 9.563, 7.473], [9.752, 2.114, 8.398], [4.317, 3.299, 3.502], [1.844, 7.535, 9.56], [3.397, 3.129, 0.715], [5.294, 1.623, 5.796], [9.52, 10.266, 2.431], [1.599, 1.496, 3.07]], "In": [[9.461, 2.587, 2.653], [1.115, 8.279, 2.182], [2.817, 9.658, 4.538], [3.062, 1.68, 8.95], [0.439, 10.01, 7.418], [7.166, 4.5, 3.782], [1.231, 4.356, 9.402], [7.374, 4.264, 8.273], [1.836, 2.2, 6.047], [8.615, 1.35, 5.677], [4.248, 4.411, 6.927], [8.784, 9.574, 10.277], [0.96, 0.418, 0.111], [3.868, 9.626, 7.532], [6.44, 4.24, 0.521], [4.142, 9.887, 1.063], [9.729, 4.353, 5.936]], "O": [[10.137, 9.016, 3.645], [3.28, 5.982, 5.973], [5.658, 8.669, 0.157], [5.53, 10.193, 2.97], [1.519, 0.612, 4.654], [2.849, 10.467, 10.199], [0.101, 1.058, 2.026], [8.621, 3.211, 4.581], [4.621, 7.179, 2.362], [7.869, 5.408, 10.113], [2.425, 7.512, 0.635], [7.483, 0.011, 9.007], [9.275, 10.399, 6.736], [10.108, 3.584, 9.334], [1.825, 2.354, 10.538], [4.553, 2.802, 9.963], [2.519, 3.477, 7.819], [2.646, 4.797, 0.153], [5.214, 4.904, 4.355], [2.758, 5.309, 2.867], [10.558, 9.475, 0.91], [8.427, 8.26, 8.649], [7.249, 8.197, 3.407], [0.693, 3.065, 3.712], [5.49, 0.844, 0.756], [8.353, 7.803, 0.794], [5.789, 2.161, 3.952], [2.096, 8.869, 6.484], [0.698, 5.326, 5.113], [2.089, 0.586, 7.467], [4.334, 10.663, 5.606], [10.294, 7.674, 6.288], [4.541, 8.221, 4.991], [7.228, 2.853, 9.862], [6.762, 0.315, 5.906], [5.808, 8.761, 7.841], [10.565, 6.631, 2.378], [8.136, 10.699, 1.256], [8.269, 2.544, 7.395], [10.591, 2.471, 6.582], [5.757, 3.036, 6.924], [4.756, 4.046, 1.767], [8.505, 0.757, 3.597], [2.08, 7.617, 4.099], [10.287, 0.518, 9.216], [7.376, 5.652, 2.01], [2.506, 9.929, 2.429], [7.463, 2.925, 2.032], [4.775, 0.711, 8.196], [1.224, 6.228, 8.01], [3.614, 2.88, 5.248], [3.127, 2.223, 2.394], [10.145, 4.286, 1.675], [8.903, 5.471, 7.438], [3.493, 7.836, 8.757], [10.652, 6.287, 10.129], [0.457, 8.582, 8.939], [8.64, 5.804, 4.607], [5.681, 5.598, 8.052], [7.538, 8.504, 5.878], [5.275, 6.113, 0.107]], "Sn": [[8.933, 7.749, 4.655], [3.954, 6.504, 4.144], [6.071, 1.312, 9.573], [6.705, 1.039, 2.387], [9.897, 6.958, 8.316], [6.526, 7.51, 1.614], [1.515, 6.945, 6.073], [6.1, 9.407, 4.742], [9.227, 5.938, 0.821], [5.41, 7.292, 9.146], [0.794, 4.993, 3.104]]}}, "structure_relaxed_by_dft": {"cubic_cell_side_angstrom": 10.667, "positions_angstrom": {"Ga": [[3.618, 6.038, 1.128], [7.543, 9.533, 7.439], [9.693, 2.097, 8.392], [4.303, 3.29, 3.503], [1.804, 7.493, 9.57], [3.389, 3.129, 0.719], [5.27, 1.616, 5.821], [9.473, 10.216, 2.416], [1.62, 1.402, 3.037]], "In": [[9.446, 2.566, 2.646], [1.102, 8.263, 2.198], [2.809, 9.626, 4.539], [3.057, 1.703, 8.9], [0.43, 9.979, 7.376], [7.141, 4.468, 3.766], [1.218, 4.341, 9.368], [7.346, 4.243, 8.231], [1.803, 2.208, 5.998], [8.596, 1.342, 5.658], [4.234, 4.416, 6.92], [8.761, 9.545, 10.228], [0.972, 0.391, 0.094], [3.816, 9.614, 7.564], [6.432, 4.242, 0.515], [4.126, 9.859, 1.059], [9.713, 4.356, 5.905]], "O": [[10.12, 8.981, 3.64], [3.272, 5.97, 5.962], [5.648, 8.644, 0.159], [5.477, 10.165, 2.949], [1.482, 0.58, 4.663], [2.873, 10.42, 10.11], [0.091, 1.039, 2.002], [8.609, 3.196, 4.561], [4.639, 7.163, 2.369], [7.865, 5.42, 10.065], [2.437, 7.527, 0.675], [7.451, 0.007, 8.979], [9.234, 10.326, 6.681], [10.057, 3.585, 9.301], [1.821, 2.331, 10.505], [4.546, 2.839, 9.913], [2.496, 3.483, 7.779], [2.599, 4.795, 0.185], [5.208, 4.889, 4.365], [2.78, 5.277, 2.879], [10.531, 9.426, 0.894], [8.363, 8.211, 8.624], [7.259, 8.245, 3.377], [0.731, 3.021, 3.706], [5.46, 0.863, 0.736], [8.361, 7.792, 0.804], [5.786, 2.152, 3.952], [2.087, 8.836, 6.478], [0.714, 5.302, 5.082], [2.073, 0.597, 7.438], [4.317, 10.623, 5.597], [10.252, 7.638, 6.266], [4.542, 8.19, 4.979], [7.235, 2.853, 9.844], [6.749, 0.302, 5.907], [5.75, 8.76, 7.829], [10.546, 6.59, 2.381], [8.088, 10.661, 1.238], [8.193, 2.472, 7.397], [10.53, 2.454, 6.566], [5.766, 3.072, 6.895], [4.754, 4.047, 1.768], [8.46, 0.734, 3.591], [2.087, 7.6, 4.079], [10.244, 0.498, 9.19], [7.363, 5.646, 2.01], [2.465, 9.981, 2.414], [7.447, 2.923, 2.022], [4.777, 0.774, 8.103], [1.193, 6.18, 7.968], [3.609, 2.859, 5.251], [3.132, 2.207, 2.386], [10.141, 4.244, 1.643], [8.859, 5.447, 7.398], [3.46, 7.772, 8.747], [10.655, 6.279, 10.107], [0.436, 8.559, 8.909], [8.614, 5.785, 4.568], [5.671, 5.601, 8.013], [7.469, 8.42, 5.872], [5.254, 6.083, 0.093]], "Sn": [[8.895, 7.729, 4.647], [3.962, 6.485, 4.142], [6.061, 1.332, 9.521], [6.674, 1.041, 2.374], [9.846, 6.927, 8.29], [6.534, 7.508, 1.615], [1.508, 6.92, 6.057], [6.074, 9.395, 4.73], [9.218, 5.916, 0.828], [5.393, 7.275, 9.116], [0.819, 4.945, 3.078]]}}, "run_times": ["r²SCAN response to a field in our DFT code, 4 runs (98 to 103 atoms): 29 to 32 s each on one H100."]}